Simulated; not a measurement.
{"formula": "Ga2Ti2O7", "space_group": "P2_1/c", "property": "band gap", "method": {"name": "HSE06, without phonons or spin–orbit coupling, but for the values that name the coupling", "program": "dft"}, "notes": ["HSE06's band edges were sought on its k-mesh, at points where the ground state's bands lie at or near their edges, and where its own levels pointed to a narrower gap. So a place that symmetry doesn't fix is usually taken from those bands, and is only rough.", "Coordinates of k are in the reciprocal axes of the conventional cell."], "values": {"band_gap_eV": 5.03, "gap_type": "indirect", "valence_top_at": "Γ", "conduction_bottom_at": "near k = (0.2, 0, −0.35)", "least_direct_gap_eV": 5.07, "least_direct_gap_at": "Γ", "band_gap_with_spin_orbit_eV": 5.03}, "structure": {"cell": {"a": 5.208, "b": 9.813, "c": 5.453, "beta": 98.59}, "sites": [["Ga", "4e", 0.3328, 0.187, 0.6557], ["Ti", "4e", 0.1673, 0.6167, 0.3273], ["O", "2a", 0, 0, 0], ["O", "4e", 0.0962, 0.2239, 0.3457], ["O", "4e", 0.3093, 0.001, 0.647], ["O", "4e", 0.431, 0.7172, 0.5244]], "relaxed_in": "r²SCAN", "starting_structure": "a calculated one from the Alexandria database"}, "ground_state": {"method": "r²SCAN", "program": "dft", "energy_above_hull_meV_per_atom": 97, "band_gap_eV": 3.76, "magnetic_order": "none"}, "notes_on_the_results": {"notes": ["Spin–orbit coupling doesn't change the gap in r²SCAN on this structure, and so is taken not to change HSE06's."], "on_the_method": {"known_error": "In our tests on 35 oxides of early transition metals to which it gave over 4 eV, HSE06's gap was always wider than the measured one, mostly an edge of absorption, by 1.0 eV on average."}}, "run_times": {"this_property": ["HSE06 single point with band energies (22 atoms, 18 k-points, bands at 1 k-point): 27 s on 16 vCPUs (AMD EPYC).", "r²SCAN+SOC single point with band energies (22 atoms, 40 k-points, with a search for the band edges over many further k-points): 25 s on 16 vCPUs (AMD EPYC).", "Together these used 14 vCPU-minutes.", "Of these, the runs added for a study of the band edges with spin–orbit coupling (methods run: r²SCAN+SOC) used 6.7 vCPU-minutes.", "A calculation may also rest on runs that weren't added for it."]}}